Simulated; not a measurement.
{"material": "amorphous Ge₃₇Se₆₃", "family": "infrared chalcogenide glasses", "design": {"base": "Ge", "second": "Se", "second_percent": 63, "third": null, "third_percent": 0, "fourth": null, "fourth_percent": 0}, "nominal_atomic_percent": {"Ge": 37.0, "Se": 63.0}, "method": "One cell of this glass, which learned potentials quenched from the melt and DFT then relaxed. One cell's values scatter about the glass's. The melts were cooled under a load, which was chosen to bring six trial glasses near their measured densities. So fast a quench leaves more disorder than a real glass has, and the composition may really crystallise or unmix. VASP then calculated the cells in r²SCAN+rVV10 at one k-point, without spin. A learned potential proposes how the ions follow a strain or a field, and directions in which it slides are pinned. That can leave one cell's modulus a fifth too high. The moduli are Voigt's averages, an upper bound. Neighbours are counted within 0.4 Å of the sum of their covalent radii but not across four-membered rings, and their means are over the atoms. The mean bond length averages each kind of bond's median. The formation energy is from the elements' crystals and molecules, with no correction. The electrons' responses are plain r²SCAN's. The spectrum is of independent electrons on a finer mesh, with the empty bands raised by HSE06's shift. Tauc's line is fitted where α is 100,000 to 400,000 per cm. The index is at 1550 nm, from that spectrum alone. The index leaves out the defects' absorption, below the Tauc gap or under 0.25 eV in r²SCAN. A nearly gapless cell's index can be a fifth from the others'.", "check_against_measurements": {"summary": "Against measurements on chalcogenide films and glasses, this method's mean error, and its root-mean-square error in a change, were: density 3% low and 4% (32 cases, and 1 with no value); Young's modulus 14% low and 20% (32 cases); index 7% high and 11% (18 cases); dielectric constant κ 4% high and 24% (8 cases, and 2 with no value); Tauc gap 22% low and 29% (27 cases). Over amorphous materials of all sorts, they were 1% high and 2% for 50 bond lengths, and 1% high and 13% for 53 coordination numbers. Between like materials the Tauc gap did no better than predicting no change. There were too few cases to judge dielectric constant κ. No formation energy or thermal conductivity was compared.", "properties": {"density": {"bar": "met", "least_change_taken_as_resolved": "10%"}, "Young's modulus": {"bar": "missed, with an error in a change of 20%, against a bar of 13% and 44% for predicting no change", "least_change_taken_as_resolved": "22%"}, "refractive index": {"bar": "missed, with an error in a change of 11%, against a bar of 3.5% and 22% for predicting no change", "least_change_taken_as_resolved": "13%"}, "mean bond length": {"bar": "missed, with an error in a change of 2.7% among films, against a bar of 2% and 22% for predicting no change", "least_change_taken_as_resolved": "4%"}, "mean coordination number": {"bar": "missed, with an error in a change of 13% (15% among films), against a bar of 10% and 69% for predicting no change", "least_change_taken_as_resolved": "17%"}}, "failed": {"Tauc gap, between like materials": "an error in a change of 29%, against a bar of 9% and 24% for predicting no change"}}, "atoms_in_the_cell": {"Ge": 37, "Se": 63}, "density_g_per_cm3": 4.348, "youngs_modulus_gpa": 19.685, "mean_coordination": 2.72, "mean_bond_length_angstrom": 2.393, "formation_energy_ev_per_atom": -0.2, "bulk_modulus_gpa": 15.699, "shear_modulus_gpa": 7.624, "failures": [], "structure_from_the_learned_potential": {"cubic_cell_side_angstrom": 14.284, "positions_angstrom": {"Ge": [[12.931, 5.231, 13.31], [10.608, 8.234, 4.468], [8.611, 1.822, 6.635], [7.401, 6.284, 8.667], [1.747, 13.651, 9.705], [6.669, 2.941, 7.651], [7.609, 13.225, 6.526], [10.13, 9.382, 12.391], [1.806, 4.729, 11.709], [1.535, 6.968, 9.54], [13.058, 7.557, 6.94], [9.673, 12.804, 11.557], [13.224, 10.737, 5.297], [4.727, 8.302, 3.093], [7.553, 10.406, 4.24], [9.082, 4.206, 12.744], [12.967, 12.221, 2.282], [12.456, 0.738, 10.853], [12.994, 0.455, 7.598], [0.888, 10.583, 7.993], [4.492, 4.192, 9.736], [7.468, 3.141, 1.505], [4.46, 10.876, 0.377], [3.566, 2.418, 1.786], [9.862, 6.341, 11.441], [9.551, 1.776, 13.123], [10.758, 4.579, 2.63], [0.695, 11.011, 14.067], [0.113, 4.597, 4.862], [11.883, 2.041, 5.084], [2.538, 13.859, 1.352], [8.014, 10.56, 0.666], [4.204, 0.022, 7.865], [6.78, 10.568, 11.609], [12.82, 8.725, 0.143], [3.219, 5.639, 3.473], [5.108, 8.222, 9.362]], "Se": [[10.713, 8.055, 6.822], [7.713, 8.651, 12.533], [8.361, 8.196, 3.728], [1.923, 13.79, 7.328], [13.391, 10.095, 12.562], [3.232, 7.714, 8.014], [11.879, 1.289, 13.134], [2.053, 7.133, 11.832], [4.697, 10.243, 10.526], [2.763, 10.549, 13.048], [11.617, 2.032, 9.099], [2.417, 7.86, 3.049], [5.899, 6.289, 10.594], [3.763, 12.05, 2.293], [2.57, 4.535, 1.456], [7.876, 12.084, 2.656], [0.045, 8.594, 5.243], [6.461, 5.167, 6.829], [9.555, 5.55, 9.137], [6.998, 4.476, 13.895], [8.831, 0.04, 8.21], [11.46, 14.141, 5.684], [3.601, 1.045, 14.113], [8.38, 0.483, 11.543], [10.521, 8.507, 0.428], [14.104, 2.227, 5.847], [11.304, 10.473, 3.887], [2.529, 4.746, 5.504], [5.656, 2.483, 2.928], [11.956, 6.51, 3.44], [10.804, 4.905, 0.196], [13.357, 5.268, 7.042], [6.601, 2.885, 9.998], [2.193, 1.025, 3.178], [5.496, 8.807, 0.892], [7.859, 0.539, 4.779], [5.547, 6.128, 3.492], [0.279, 12.327, 4.156], [12.011, 2.602, 2.752], [7.041, 8.55, 8.047], [13.915, 8.445, 9.08], [8.741, 1.207, 1.024], [12.819, 11.362, 7.504], [12.22, 5.658, 11.148], [8.506, 4.482, 3.236], [6.243, 12.08, 13.498], [8.358, 11.461, 10.082], [1.024, 4.661, 9.445], [14.089, 6.753, 0.4], [14.129, 9.953, 1.793], [10.022, 11.706, 13.631], [10.333, 3.432, 6.28], [8.632, 11.111, 6.228], [0.375, 13.326, 0.35], [0.309, 3.556, 13.191], [11.816, 12.74, 10.529], [4.586, 2.09, 6.806], [5.435, 12.46, 7.051], [0.981, 11.524, 10.298], [3.828, 3.662, 12.073], [3.997, 14.268, 10.238], [0.569, 1.018, 10.955], [5.223, 9.965, 4.694]]}}, "structure_relaxed_by_dft": {"cubic_cell_side_angstrom": 14.303, "positions_angstrom": {"Ge": [[12.882, 5.321, 13.355], [10.624, 8.262, 4.408], [8.64, 1.837, 6.682], [7.406, 6.269, 8.675], [1.749, 13.634, 9.727], [6.679, 2.937, 7.679], [7.603, 13.231, 6.532], [10.279, 9.573, 12.482], [1.71, 4.745, 11.691], [1.492, 6.995, 9.518], [13.079, 7.607, 6.876], [9.654, 12.848, 11.558], [13.183, 10.818, 5.274], [4.748, 8.279, 3.099], [7.541, 10.417, 4.254], [9.105, 4.047, 12.779], [13.001, 12.197, 2.235], [12.471, 0.706, 10.923], [13.048, 0.479, 7.665], [0.847, 10.595, 7.954], [4.413, 4.187, 9.711], [7.512, 3.058, 1.549], [4.485, 10.905, 0.408], [3.634, 2.405, 1.726], [9.69, 6.282, 11.503], [9.591, 1.68, 13.264], [10.767, 4.569, 2.607], [0.741, 11.059, 14.09], [0.188, 4.559, 4.795], [11.89, 2.076, 5.121], [2.562, 13.866, 1.346], [7.977, 10.639, 0.714], [4.217, 14.286, 7.883], [6.835, 10.551, 11.673], [12.921, 8.729, 0.183], [3.289, 5.569, 3.374], [5.125, 8.226, 9.404]], "Se": [[10.732, 8.135, 6.772], [7.872, 8.658, 12.543], [8.384, 8.237, 3.645], [1.922, 13.836, 7.349], [13.458, 10.1, 12.603], [3.223, 7.784, 8.04], [11.92, 1.194, 13.228], [1.986, 7.158, 11.819], [4.742, 10.237, 10.586], [2.806, 10.646, 13.058], [11.63, 2.021, 9.18], [2.446, 7.79, 3.011], [5.886, 6.264, 10.602], [3.713, 12.023, 2.329], [2.686, 4.521, 1.315], [7.723, 12.147, 2.689], [0.038, 8.7, 5.204], [6.427, 5.168, 6.845], [9.571, 5.553, 9.16], [7.025, 4.356, 13.939], [8.781, 0.033, 8.253], [11.51, 14.184, 5.751], [3.671, 0.98, 14.106], [8.394, 0.516, 11.6], [10.63, 8.58, 0.474], [14.137, 2.247, 5.835], [11.302, 10.51, 3.802], [2.626, 4.6, 5.383], [5.668, 2.446, 2.961], [11.96, 6.48, 3.472], [10.746, 5.008, 0.202], [13.406, 5.322, 6.939], [6.556, 2.915, 10.028], [2.198, 1.069, 3.126], [5.521, 8.825, 0.901], [7.889, 0.554, 4.818], [5.606, 6.102, 3.421], [0.222, 12.421, 4.154], [12.055, 2.614, 2.779], [7.047, 8.542, 8.063], [13.897, 8.483, 9.039], [8.779, 1.094, 1.135], [12.78, 11.432, 7.488], [12.162, 6.076, 11.279], [8.529, 4.422, 3.27], [6.296, 12.108, 13.567], [8.355, 11.48, 10.104], [0.935, 4.692, 9.425], [14.143, 6.729, 0.453], [14.268, 9.968, 1.801], [9.978, 11.832, 13.69], [10.362, 3.462, 6.349], [8.663, 11.133, 6.214], [0.393, 13.377, 0.34], [0.156, 3.58, 13.125], [11.815, 12.726, 10.571], [4.627, 2.034, 6.797], [5.427, 12.437, 7.033], [0.972, 11.502, 10.28], [3.722, 3.628, 12.023], [4.01, 14.252, 10.256], [0.581, 0.972, 10.986], [5.215, 9.917, 4.727]]}}, "run_times": ["melt and quench on a learned NEP in LAMMPS, and an anneal on PET-MAD-S 1.6, 6 runs (100 atoms): 695 to 2,226 s each on 4 vCPUs (AMD EPYC, Intel Xeon).", "r²SCAN+rVV10 relaxation in VASP, 6 runs (100 atoms): 314 to 1,450 s each on 16 vCPUs (AMD EPYC, Intel Xeon).", "r²SCAN response to a field in VASP, 4 runs (100 atoms): 1,008 to 1,135 s each on 16 vCPUs (Intel Xeon).", "r²SCAN+rVV10 force constants in VASP, 4 runs (100 atoms): 441 to 494 s each on 16 vCPUs (AMD EPYC, Intel Xeon).", "r²SCAN+rVV10 elastic constants in VASP, 6 runs (100 atoms): 695 to 1,020 s each on 16 vCPUs (AMD EPYC, Intel Xeon).", "HSE06 levels in VASP, 4 runs (100 atoms): 159 to 249 s each on 16 vCPUs (AMD EPYC, Intel Xeon).", "r²SCAN optical spectrum in VASP, 4 runs (100 atoms): 367 to 663 s each on 16 vCPUs (AMD EPYC, Intel Xeon)."]}